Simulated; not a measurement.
{"formula": "Mn3O2(BO3)", "space_group": "Pbam", "property": "surface energy and band edges", "of": {"face": "(0 0 1)", "terminations": ["half a plane of Mn3O4, with Mn3O6B2 at 1.50 Å beneath it as cut", "half a plane of Mn3O4, with Mn3O6B2 at 1.50 Å beneath it as cut"]}, "method": {"name": "r²SCAN+U (U = 1.7 eV on Mn) on a slab", "program": "dft"}, "notes": ["The cut leaves half of one plane on each side, and a face that ends in a whole plane can have very different values.", "The cut breaks 19.6 Mn–O (1.98 to 2.21 Å) bonds per nm², for the two new faces together.", "The slab's two sides end in the same planes, but their atoms may lie differently, so its energy and stress are their means, and any pair of numbers has one for each.", "In the slab, the orbitals that have a U started from the crystal's own filling. The free atoms were slightly shaken. The outer ions' other fillings weren't searched, and one may lie lower.", "The slab is bare and stoichiometric. A learned potential (PET-OMat) chose its cut and starting positions, from which r²SCAN+U relaxed it.", "The remaining notes are on the crystal's structure and ground state.", "In our tests on oxides of divalent Mn or Ni, the gap in r²SCAN with a U was mostly too narrow, by up to 1.8 eV.", "r²SCAN+U can choose the wrong magnetic order, or give one to a crystal that really has none."], "caution": "Some of these results are doubtful; see the notes after them.", "structure": {"cell": {"a": 9.496, "b": 12.916, "c": 3.029}, "sites": [["Mn", "2a", 0, 0, 0], ["Mn", "2d", 0, 0.5, 0.5], ["Mn", "4g", 0.2446, 0.386, 0], ["Mn", "4h", 0.0037, 0.2263, 0.5], ["B", "4g", 0.2261, 0.6386, 0], ["O", "4g", 0.1275, 0.1392, 0], ["O", "4g", 0.153, 0.7314, 0], ["O", "4g", 0.1536, 0.5465, 0], ["O", "4h", 0.1192, 0.359, 0.5], ["O", "4h", 0.121, 0.9199, 0.5]], "relaxed_in": "r²SCAN+U (U = 1.7 eV on Mn)", "starting_structure": "a measured one from the Crystallography Open Database", "slab": {"atoms": 144, "thickness_A": 12.1, "surface_cell": {"a": 9.5, "b": 12.92, "gamma": 90.0}}}, "values": {"mean_surface_energy_J_per_m2": null, "ionisation_energy_eV": null, "electron_affinity_eV": null}, "ground_state": {"method": "r²SCAN+U", "program": "dft", "energy_above_hull_meV_per_atom": 0, "magnetic_order": "antiferromagnetic"}, "notes_on_the_results": {"notes": ["The slab, or the cell that it's set against, may not have kept the crystal's state of spins and orbitals. So its figures are unreliable, and none is given as a value.", "The remaining notes are on the crystal's structure and ground state.", "Its volume ends 6% larger than in the measured structure from which it began, which is beyond the usual error.", "In its magnetic order, a distortion shifts atoms by up to 0.06 Å, which is averaged out in the structure that is given."], "on_the_method": {"known_error": "None applies, since it gives no value."}}, "run_times": {"this_property": ["The learned potential PET-OMat, first guess at the structure, which DFT may not use (72 atoms): 15 s on 4 vCPUs (Intel Xeon).", "The learned potential PET-OMat, screening and relaxations of candidate slabs, 7 runs: from 12 s (at most 96 atoms) to 18 min (at most 200 atoms, 4 faces) on 16 vCPUs (AMD EPYC), summing to 45 min.", "r²SCAN+U single point, 16 runs (spin-polarised): from 75 s (72 atoms, 45 k-points) to 41 min (216 atoms, 10 k-points, cell with vacuum) on 16 vCPUs (AMD EPYC), summing to 2.7 h.", "r²SCAN+U single point, 6 runs (216 atoms, spin-polarised, cell with vacuum): from 19 min (27 k-points) to 43 min (36 k-points) on 32 vCPUs (AMD EPYC), summing to 3.3 h.", "r²SCAN+U relaxation in a fixed cell, 8 runs (spin-polarised): from 4.9 min (72 atoms, 12 k-points, cell with vacuum, 11 steps) to 30 min (144 atoms, 6 k-points, cell with vacuum, 29 steps) on 16 vCPUs (AMD EPYC), summing to 93 min.", "r²SCAN+U relaxation in a fixed cell, 4 runs (spin-polarised): from 9.9 min (144 atoms, 12 k-points, cell with vacuum, 7 steps) to 55 min (216 atoms, 12 k-points, cell with vacuum, 17 steps) on 32 vCPUs, summing to 96 min.", "r²SCAN+U single point with band energies, 3 runs (spin-polarised): from 54 s (72 atoms, 18 k-points, bands at 1 k-point) to 21 min (216 atoms, 9 k-points, bands at 14 k-points, cell with vacuum) on 16 vCPUs (AMD EPYC), summing to 23 min.", "HSE06 single point with band energies (72 atoms, 6 k-points, bands at 2 k-points, spin-polarised): 2.4 min on 32 vCPUs (AMD EPYC).", "Together these used 243 vCPU-hours.", "These runs were for 6 cuts of its faces together."]}}